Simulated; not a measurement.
{"formula": "Tl4Ca3F10", "space_group": "I4/mmm", "property": "refractive index and optical absorption", "method": {"name": "r²SCAN by independent particles, moved to HSE06's gap, without excitons, local fields, phonons or spin–orbit coupling", "program": "dft", "known_error": "In our tests on 54 crystals with direct gaps over 1.2 eV, it missed the refractive index measured below the gap by 3% on average, while Abbe numbers were about a quarter too high, and absorption near the edge was often only half the measured."}, "notes": ["The onsets share the error of HSE06's gap. In our tests on ten halides of Tl or Pb, HSE06 without spin–orbit coupling missed the measured gap by 0.3 eV on average, either way.", "In our tests on five halides of Tl or Pb, HSE06's gap with the coupling was 0.4 to 1.0 eV narrower than the measured one.", "Coordinates of k are in the reciprocal axes of the conventional cell.", "The remaining notes are on the crystal's structure and ground state.", "Without spin–orbit coupling, the gap in r²SCAN of a halide of Tl or Pb is typically about 10% too narrow.", "With spin–orbit coupling a gap in r²SCAN is usually too narrow, so it needn't be nearer the real one than the gap without."], "caution": "Some of these results are doubtful; see the notes after them.", "structure": {"cell": {"a": 4.438, "c": 31.464}, "sites": [["Tl", "4e", 0, 0, 0.294], ["Tl", "4e", 0, 0, 0.43], ["Ca", "2a", 0, 0, 0], ["Ca", "4e", 0, 0, 0.1415], ["F", "4c", 0, 0.5, 0], ["F", "4e", 0, 0, 0.0707], ["F", "4e", 0, 0, 0.2129], ["F", "8g", 0, 0.5, 0.14]], "relaxed_in": "r²SCAN", "starting_structure": "a calculated one from the Alexandria database"}, "values": {"refractive_index_at_long_wavelengths": 1.72, "electronic_permittivity": 2.98, "refractive_index_at_589_nm": 1.76, "birefringence_at_long_wavelengths": 0.005, "birefringence_at_589_nm": 0.004, "abbe_number": 32, "onset_of_direct_absorption_at_1_per_μm_eV": 5.27, "onset_above_band_gap_eV": 0.01, "onset_of_direct_absorption_at_10_per_μm_eV": 5.39, "direct_absorption_at_589_nm_per_μm": 0, "efficiency_of_an_ideal_solar_cell_0.5_μm_thick_by_direct_absorption_percent": 0.0}, "ground_state": {"method": "r²SCAN", "program": "dft", "energy_above_hull_meV_per_atom": 50, "magnetic_order": "none"}, "notes_on_the_results": {"notes": ["Every transition is moved up by 0.77 eV, which makes the least direct gap 5.27 eV, as in HSE06. That is also its band gap, to within 0.02 eV.", "The transition across r²SCAN's least direct gap, at a point near k = (0.47, 0, 0.91), is allowed: its Kane energy 2|p|²/m is 1.91 eV, as a mean over polarisations (2.9 across c and 0.01 along c).", "The polarisations' onsets lie close together: their spread, from where one reaches 1 per μm to where all do, is 0.02 eV.", "Up to 12 eV, the mean ε₂, smoothed by 0.1 eV, has peaks of 3.1 at 6.3 eV, 3.7 at 7.5 eV, 4.3 at 8.7 eV and 1.8 at 11.4 eV.", "Spin–orbit coupling, which is left out, narrows the least direct gap by 0.21 eV, and may move the onsets by as much."]}, "run_times": {"this_property": ["HSE06 single point with band energies (17 atoms, 25 k-points, bands at 7 k-points): 33 s on 16 vCPUs (Intel Xeon).", "r²SCAN single point with independent-particle optics (17 atoms, 49 k-points, 153 bands, k·p interpolation between the k-points): 81 s on 4 vCPUs (Intel Xeon).", "r²SCAN single point with independent-particle optics (17 atoms, 49 k-points, 1 k-point for the optics, 52 empty bands): 21 s on 4 vCPUs (Intel Xeon).", "Together these used 16 vCPU-minutes."]}}